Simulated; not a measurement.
{"fragment": "CHCCH", "formula": "C3H2", "face": "Rh(211)", "about": "Part of a network of reactions for the thermal atomic layer deposition of Rh on itself. The slab was cut from the crystal at rev-vdW-DF2's lattice (a = 3.811 Å), and is 8.4 Å thick, with its lowest 50% of atoms held. It has (111) terraces three atoms wide, between (100) steps. In rev-vdW-DF2's tests of this slab with Cl, CO and an adatom, a finer k-mesh than the energies' moved an energy of adsorption by up to 0.02 eV (1.3%), a wider cell (where the site was the same) by 0.006 eV (0.4%), and more held layers by 0.03 eV (1.7%), where the percentages are of those energies' mean size. The clean slab has no moment in rev-vdW-DF2, but r²SCAN+rVV10 has a magnetic state that is 2 meV an atom lower, which isn't used.", "method": "Plane-wave PAW DFT. rev-vdW-DF2 made the structures and vibrations, from starts that learned potentials proposed, and r²SCAN+rVV10, optB88-vdW and RPBE are single points on those structures. optB88-vdW is close kin to rev-vdW-DF2, so their agreement shows little, and RPBE has no dispersion, so it binds large fragments too weakly. A star marks what is adsorbed. Each fragment is alone in its cell on a clean face, where a film that grows is crowded and rough. Energies are electronic, with no zero-point energy unless they say so. The slab is Rh72, with its lowest 36 atoms held, in a cell of 1.07 nm² by 25 Å, with a dipole correction. Its k-mesh is 2×2 shifted for structures and 3×3 for energies, which are extrapolated from a Gaussian smearing of 0.2 eV. Each energy had a search for lower electronic states. rev-vdW-DF2's also tested for a magnet, and the other methods have spin only where it found one. Free molecules and solids were relaxed in rev-vdW-DF2 too, in cells and meshes of their own, and each method has one cutoff for them and the slab. Atoms count as bonded within 1.22 times the sum of their covalent radii plus 0.1 Å, and hollows of different stacking aren't told apart. Wavenumbers are with the slab held still, so by the reduced mass the stretch of a bond to one of its atoms is too low, by up to about half where that atom is much the lighter.", "search": "The learned potential PET-MAD relaxed 112 starts, which were made by docking it at random sites. It then tried 64 changes to the lowest. Another learned potential relaxed 144 more starts. DFT relaxed 4 of the proposed structures.", "known_errors": ["Against 9 binding energies of H, O and small molecules on Ru, Rh and Ir, derived from measurements, the mean absolute error was 0.33 eV (29% of the mean size) in rev-vdW-DF2, 0.49 (43%) in r²SCAN+rVV10, 0.33 (29%) in optB88-vdW and 0.29 (25%) in RPBE. In rev-vdW-DF2, all of them were too strong. RPBE's error is mostly that of NH₃ and two alkanes, which it binds too weakly or not at all. In rev-vdW-DF2, 7 differences between them of over 0.2 eV (0.61 on average) were 25% off, and 100% had the right sign. So rev-vdW-DF2 missed our pass mark (0.2 eV and 25%, with differences under 50% off and 85% right in sign). Trends between faces are barely tested. No measured case had a halogen, a precursor or a large ligand, or was on Mo or a compound.", "A random 75 early fragments were searched again, about three times as hard and from another seed. In rev-vdW-DF2 that found a state over 0.1 eV lower (3% of a mean formation energy) in 6 of them, by at most 0.8 eV. The larger ones among them had had about 50 to 65 starts on PET-MAD, where later ones have 112."], "first_starts_that_became_something_else_on_PET-MAD": {"CHCC* + H*": 1}, "formation_energy_eV": {"reaction": "3 CH4(g) → CHCCH* + 5 H2(g)", "rev-vdW-DF2": 2.69, "r²SCAN+rVV10": 2.93, "optB88-vdW": 2.81, "RPBE": 3.87, "range": "1.18 eV, 38% of their mean size (0.24 eV without RPBE)", "signs": "agree"}, "in_rev-vdW-DF2": {"bonded": "C to 2 Rh (×3)", "bonds_to_the_slab_Å": {"C1–Rh(s)": [2.07, 2.08], "C3–Rh(s)": [2.01, 2.32], "C4–Rh(s)": [2.07, 2.09]}, "own_bonds_Å": {"C1–H2": 1.11, "C1–C3": 1.43, "C3–C4": 1.41, "C4–H5": 1.1}, "bader_charge_e": -0.51, "bader_charges_e": {"C1": -0.22, "H2": 0.06, "C3": -0.21, "C4": -0.2, "H5": 0.07}, "work_function_eV": {"clean": 5.15, "with_it": 4.84}, "d_band_centre_of_the_bonded_atoms_when_clean_eV": -1.76, "largest_move_of_a_slab_atom_Å": 0.17, "wavenumbers_cm-1": "227 267 317 372 446 493 590 679 720 934 982 1062 1307 2917 2995", "poses_and_their_eV_above_it_on_the_structures_mesh": [["C to 2 Rh (×3)", 0.0], ["C to 2 Rh (×2); C to 3 Rh", 0.14], ["C to 2 Rh (×3)", 0.27]], "structure_Å": "C1 0.00 0.00 1.02; H2 -0.11 0.03 2.12; C3 1.19 0.53 0.44; C4 2.44 1.07 0.83; H5 2.72 1.30 1.87; Rh(s) -1.84 -0.06 0.07; Rh(s) 0.14 -1.83 0.05; Rh(s) 1.53 -0.12 -1.43; Rh(s) 1.89 2.48 -0.61; Rh(s) 3.94 0.74 -0.55"}, "run_times": ["a search for a fragment's poses with the learned potential PET-MAD (77 atoms): 338 s on 16 vCPUs (AMD EPYC).", "relaxations with a learned potential, and not DFT (77 atoms): 11 s on one shared H100.", "rev-vdW-DF2 relaxation of a slab, 5 runs (72 to 77 atoms): 34 to 248 s each on 16 vCPUs (AMD EPYC, Intel Xeon).", "rev-vdW-DF2 single point on a slab, with a search for lower electronic states, 3 runs (72 to 77 atoms): 25 to 390 s each on 16 vCPUs (AMD EPYC).", "r²SCAN+rVV10 single point on a slab, with a search for lower electronic states, 2 runs (72 to 77 atoms): 122 to 175 s each on 16 vCPUs (AMD EPYC).", "optB88-vdW single point on a slab, with a search for lower electronic states, 2 runs (72 to 77 atoms): 38 to 77 s each on 16 vCPUs (AMD EPYC).", "RPBE single point on a slab, with a search for lower electronic states, 2 runs (72 to 77 atoms): 29 to 94 s each on 16 vCPUs (AMD EPYC, Intel Xeon).", "rev-vdW-DF2 force constants of an adsorbate by finite differences in the DFT code (77 atoms): 621 s on 16 vCPUs (AMD EPYC)."]}